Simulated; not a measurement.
{"formula": "TbSe", "space_group": "Fm-3m", "property": "relaxed structure and formation energy", "method": {"name": "r²SCAN", "program": "our DFT code", "known_error": "On compounds of trivalent lanthanides with 4f in the core in our tests, it missed measured volumes by 1.5% and five formation enthalpies by 0.1 eV per atom on average. Its competing phases and elements may have used one too. Put on one zero, their energies agreed within 0.13 meV per atom in nine of ten, but about one magnetic run in fifty ended in another state."}, "notes": ["A learned potential took the relaxation's first steps, and DFT finished it. No distortion of lower symmetry was looked for, except any that an order of spins or orbitals brings, so the crystal may be unstable against one.", "The hull is built from a list of measured and predicted phases of these elements, in the same method. Most of those were relaxed by a learned potential and then loosely by DFT, which in a few left the potential's cell as it was.", "The states at the Fermi level are averaged over about 0.1 eV.", "Tb is calculated as trivalent, with its 4f electrons held in the core, so their moment and levels are left out. Its PAW file is pslibrary's, regenerated with an added f projector that was set by agreement with VASP."], "values": {"formation_energy_eV_per_atom": -2.036, "energy_above_hull_meV_per_atom": 0, "band_gap_eV": 0.0, "states_at_fermi_level_per_eV_per_atom": 0.47, "unenhanced_sommerfeld_coefficient_mJ_per_K2_per_mol_of_atoms": 1.11, "density_g_per_cm3": 8.25, "volume_Å3_per_atom": 23.95, "magnetic_order_without_4f_moments": "none", "dimensions_of_bonding": 3, "is_polar": false, "nearest_neighbours_Å": {"Tb–Se": 2.88}, "neighbours": {"Tb": "6 Se at 2.88 Å [TbSe₆ octahedron]", "Se": "6 Tb at 2.88 Å"}, "lowest_mixture_of_other_formulas": [{"formula": "Tb7Se8", "space_group": "Fm-3m", "share_of_atoms": 0.577, "formation_energy_eV_per_atom": -2.126, "structure_is_by_analogy": true}, {"formula": "Tb6Se5", "space_group": "C2/m", "share_of_atoms": 0.423, "formation_energy_eV_per_atom": -1.837, "structure_is_from": "Alexandria"}], "energy_above_that_mixture_meV_per_atom": -32}, "measured": ["Measured at an unlisted temperature: a = 5.741 Å (Wyckoff, Crystal Structures, volume 1, 1963; COD 9008739). The relaxed volume is 1.3% larger.", "The measured magnetic order is antiferromagnetic, in an fcc type-II pattern, at 4.2 K, by neutron diffraction (Schobinger-Papamantellos et al., Journal of Physics C Solid State Physics, 1974). The calculation holds the 4f electrons of Tb in the core, and so leaves out their moments.", "A real order can be non-collinear, or repeat over a longer distance than any of the few arrangements that are calculated.", "Measured: volume 23.65 Å³/atom (diffraction)."], "structure": {"cell": {"a": 5.765}, "sites": [["Tb", "4a", 0, 0, 0], ["Se", "4b", 0.5, 0.5, 0.5]], "relaxed_in": "r²SCAN", "before_relaxation": {"source": "a measured one from the Crystallography Open Database", "space_group": "Fm-3m", "cell": {"a": 5.741}, "sites": [["Tb", "4a", 0, 0, 0], ["Se", "4b", 0.5, 0.5, 0.5]]}}, "notes_on_the_results": {"notes": ["The formation energy is relative to hcp Tb (with weak ferromagnetic 5d moments in r²SCAN; another order or stacking of that metal may lie slightly lower) and trigonal Se.", "Learned potentials relaxed some other structures of this formula and put them higher, and DFT didn't calculate them, so one may still be lower. The nearest are in space groups P-6m2, P6_3/mmc and P6_3mc, and are estimated to lie about 50, 245 and 485 meV per atom higher.", "The relaxed crystal is itself among the listed phases, one from the Materials Project, and the Materials Project or the COD lists a sample in its space group.", "Formation energies here have false steps from one lanthanide to the next. The energy above the hull mostly cancels these steps. These calculations overstate the lanthanides' contraction. In our r²SCAN tests against measured cells, insulators' volumes were typically 2% too large with Pr or Nd and 1 to 2% too small with Dy to Tm, against 0.5% too large with Y, La or Lu.", "No lower state came from starting with parallel spins.", "In r²SCAN the crystal came out without moments, but a metal with much Tb can have a lower state with weak 5d moments, as the element has. Its formation energy, and any height above the hull, would then be slightly too high."]}, "run_times": {"relaxation_and_ground_state": ["Our DFT code, r²SCAN single point, 4 runs (2 atoms): from 2 s (11×11×11 k-mesh, light settings) to 6 s (11×11×11 k-mesh, spin-polarised, light settings) on 4 vCPUs (AMD EPYC), summing to 18 s.", "Our DFT code, r²SCAN relaxation, 2 runs (2 atoms): 7 s (12×12×12 k-mesh, 5 steps) and 10 s (16×16×16 k-mesh, 4 steps) on 4 vCPUs (AMD EPYC).", "Our DFT code, r²SCAN single point with band energies (2 atoms, 1,024 k-points, bands at 145 k-points): 6 s on 4 vCPUs (AMD EPYC).", "Together these used 2.7 vCPU-minutes."]}}